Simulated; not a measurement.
{"formula": "Ba6Ga5O", "space_group": "R-3c", "property": "Raman spectrum", "method": {"name": "harmonic modes at Γ, from force constants by displacements in r²SCAN", "program": "The DFT code, with our own scripts for the modes and their symmetries", "known_error": "In our tests on 8 metals, half of 23 measured Raman lines were met within 2.1%, but three were 13 to 15% off."}, "notes": ["The lines' areas aren't calculated.", "Scattering by magnons is left out.", "The k-points can move a metal's low modes far: in our tests a denser mesh raised one by half in one metal, and made a large imaginary one real in another."], "caution": "Some of these results are doubtful; see the notes after them.", "values": {"lines_allowed_by_symmetry": 16, "strongest_line_cm-1": null, "strongest_line_percent_of_area": null, "strongest_line_efficiency_1e-9_per_cm_per_sr": null, "total_efficiency_1e-9_per_cm_per_sr": null, "lines": [{"frequency_cm-1": 36, "symmetry": "Eg", "kinetic_energy_and_motion": "Ba 76%, Ga 24%"}, {"frequency_cm-1": 50, "symmetry": "Eg", "kinetic_energy_and_motion": "Ba 97%"}, {"frequency_cm-1": 56, "symmetry": "Eg", "kinetic_energy_and_motion": "Ba 100%"}, {"frequency_cm-1": 66, "symmetry": "A1g", "kinetic_energy_and_motion": "Ba 100%"}, {"frequency_cm-1": 66, "symmetry": "Eg", "kinetic_energy_and_motion": "Ba 68%, Ga 32%"}, {"frequency_cm-1": 68, "symmetry": "Eg", "kinetic_energy_and_motion": "Ba 91%"}, {"frequency_cm-1": 88, "symmetry": "Eg", "kinetic_energy_and_motion": "Ga 96%"}, {"frequency_cm-1": 90, "symmetry": "A1g", "kinetic_energy_and_motion": "Ba 92%"}, {"frequency_cm-1": 90, "symmetry": "Eg", "kinetic_energy_and_motion": "Ba 69%, Ga 31%"}, {"frequency_cm-1": 97, "symmetry": "Eg", "kinetic_energy_and_motion": "Ga 80%, Ba 20%"}, {"frequency_cm-1": 114, "symmetry": "Eg", "kinetic_energy_and_motion": "Ba 61%, Ga 39%"}, {"frequency_cm-1": 122, "symmetry": "A1g", "kinetic_energy_and_motion": "Ba 96%"}, {"frequency_cm-1": 123, "symmetry": "A1g", "kinetic_energy_and_motion": "Ga 88%"}, {"frequency_cm-1": 140, "symmetry": "Eg", "kinetic_energy_and_motion": "Ga 93%"}, {"frequency_cm-1": 143, "symmetry": "Eg", "kinetic_energy_and_motion": "Ga 92%"}, {"frequency_cm-1": 198, "symmetry": "A1g", "kinetic_energy_and_motion": "Ga 99%"}], "optical_modes_by_where_symmetry_allows_them": {"Raman": "5A1g + 11Eg", "infrared": "6A2u + 12Eu", "neither Raman nor infrared": "6A1u + 6A2g"}}, "structure": {"cell": {"a": 7.883, "c": 41.599}, "sites": [["Ba", "36f", 0.0068, 0.4371, 0.2035], ["Ga", "12c", 0, 0, 0.1969], ["Ga", "18e", 0.7999, 0, 0.25], ["O", "6b", 0, 0, 0]], "relaxed_in": "r²SCAN", "starting_structure": "a guess, made by putting other elements into another crystal's structure, and relaxing or resizing it with learned potentials"}, "ground_state": {"method": "r²SCAN", "program": "dft", "energy_above_hull_meV_per_atom": 0, "magnetic_order": "ferromagnetic", "kind_of_order_is_decided_in_this_method": false}, "notes_on_the_results": {"notes": ["In r²SCAN the crystal has no gap, so any laser would be in resonance.", "A separate calculation of its harmonic spectrum, by frozen waves, found no imaginary mode at its own wavevectors.", "The remaining notes are on the crystal's structure and ground state.", "The magnetic order is undecided, since the lowest states are too close to rank with confidence. DFT often gives a metal weak moments that the real one lacks, so this one's may not be real."]}, "run_times": {"this_property": ["r²SCAN finite-difference Γ-point phonons with their ground state (24 atoms, 196 k-points, spin-polarised): 2.3 h on 16 vCPUs (Intel Xeon)."]}}